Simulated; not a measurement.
{"formula": "C3H12F3N", "space_group": "Pnma", "property": "relaxed structure and formation energy", "method": {"name": "r²SCAN+rVV10", "program": "dft", "known_error": "On molecular and organic crystals with hydrogen in our tests, none with a Hubbard U, it put 14 formation energies 0.1 eV per atom below their measured enthalpies, and made volumes 5% too small, on average. Its competing phases and elements may have used any of our builds. Put on one zero, their energies agreed within 0.13 meV per atom in nine of ten, but about one magnetic run in fifty ended in another state."}, "notes": ["A learned potential took the relaxation's first steps, and DFT finished it. No distortion of lower symmetry was looked for, except any that an order of spins or orbitals brings, so the crystal may be unstable against one.", "The hull is built from a list of measured and predicted phases of these elements, in the same method. Most of those were relaxed by a learned potential and then loosely by DFT, which in a few left the potential's cell as it was.", "The formation energy leaves out zero-point energy, which matters with so much hydrogen, and in our tests those of compounds rich in N–H bonds lay 0.06 to 0.19 eV per atom below their measured enthalpies.", "The cohesive energy is relative to free atoms, and not to free molecules.", "An organic compound can lie far above the hull and still keep, since its bonds change only over high barriers.", "The groups are judged by their atoms' distances, and leave out bonds to metals.", "A label such as C1 counts that element's sites, in the structure's order.", "The formation energy is relative to graphite, H₂ molecules, N₂ molecules and F₂ molecules.", "Our list of phases has no other structure of this formula, so none was compared.", "In a crystal of molecules, the gap in r²SCAN+rVV10 was typically 35 to 45% narrower than by G₀W₀ in our tests."], "values": {"formation_energy_eV_per_atom": -0.702, "energy_above_hull_meV_per_atom": 80, "cohesive_energy_eV_per_atom": 3.79, "band_gap_eV": 8.1, "gap_is_direct": false, "least_direct_gap_eV": 8.13, "density_g_per_cm3": 1.33, "volume_Å3_per_atom": 7.83, "magnetic_order": "none", "covalent_groups_of_non_metals_per_formula_unit": {"C3H10N": 1, "FH": 2}, "dimensions_of_bonding": 0, "is_polar": false, "nearest_neighbours_Å": {"H–F": 0.99, "H–N": 1.04, "C–H": 1.09}, "neighbours": {"C1 and C2": "3 H at 1.09 Å and 1 N at 1.49 Å", "H1, H3, H4, H5 and H6": "1 C at 1.09 Å", "H2": "1 N at 1.04 Å, facing 1 F at 1.63 Å (N–H···F 174°)", "H7": "1 F at 0.99 Å, facing 1 F at 1.38 Å (F–H···F 175°)", "N": "1 H at 1.04 Å and 3 C at 1.49 Å", "F1": "2 H at 1.38 Å (97° apart)", "F2": "1 H at 0.99 Å"}, "lowest_mixture_of_other_formulas": [{"formula": "CH4", "space_group": "I-43m", "share_of_atoms": 0.395, "formation_energy_eV_per_atom": -0.258, "structure_is_from": "the Materials Project"}, {"formula": "NH4(HF)3F", "space_group": "R3c", "share_of_atoms": 0.316, "formation_energy_eV_per_atom": -1.365, "structure_is_from": "the Materials Project"}, {"formula": "NH4HF2", "space_group": "Pmna", "share_of_atoms": 0.21, "formation_energy_eV_per_atom": -1.183, "structure_is_from": "the Materials Project"}, {"formula": "C", "share_of_atoms": 0.079}], "energy_above_that_mixture_meV_per_atom": 80}, "structure": {"cell": {"a": 10.406, "b": 9.217, "c": 6.206}, "sites": [["C", "4c", 0.0778, 0.25, 0.0377], ["C", "8d", 0.0673, 0.6176, 0.7197], ["H", "4c", 0.0047, 0.25, 0.912], ["H", "4c", 0.0827, 0.25, 0.3703], ["H", "8d", -0.0062, 0.023, 0.2596], ["H", "8d", 0.1088, 0.6193, 0.5588], ["H", "8d", 0.1433, 0.6183, 0.8399], ["H", "8d", 0.1369, 0.1529, 0.0261], ["H", "8d", 0.2487, 0.6382, 0.163], ["N", "4c", 0.0124, 0.25, 0.2507], ["F", "4c", 0.1812, 0.25, 0.5745], ["F", "8d", 0.1928, 0.5641, 0.2309]], "relaxed_in": "r²SCAN+rVV10", "before_relaxation": {"source": "a calculated one from the Materials Project", "space_group": "Pnma", "cell": {"a": 10.608, "b": 9.9, "c": 6.442}, "sites": [["C", "4c", 0.0812, 0.25, 0.0528], ["C", "8d", 0.0588, 0.6255, 0.7094], ["H", "4c", 0.0079, 0.25, 0.9329], ["H", "4c", 0.0896, 0.25, 0.3752], ["H", "8d", 0.0021, 0.0375, 0.2685], ["H", "8d", 0.0986, 0.6259, 0.5524], ["H", "8d", 0.1349, 0.6251, 0.8242], ["H", "8d", 0.1392, 0.1589, 0.0392], ["H", "8d", 0.2445, 0.6407, 0.1592], ["N", "4c", 0.0187, 0.25, 0.2607], ["F", "4c", 0.1952, 0.25, 0.5684], ["F", "8d", 0.1963, 0.5653, 0.2286]]}}, "notes_on_the_results": {"notes": ["The strongest bonds, judged by their lengths, form separate C₃H₁₀N and HF groups and single F atoms, and the shortest contact between those is H–F at 1.38 Å. Between atoms other than H it is F–F at 2.37 Å.", "The relaxed crystal is itself among the listed phases, one from the Materials Project, and the Materials Project or the COD lists a sample in its space group.", "No moments survive from a start with parallel spins.", "The band gap is indirect, from the zone-boundary point k = (0.5, 0, 0) to Γ. The least direct gap lies at Γ. Here k is in the reciprocal axes of the conventional cell."]}, "run_times": {"relaxation_and_ground_state": ["The learned potential PET-MAD, first guess at the structure, which DFT may not use (76 atoms): 26 s on 4 vCPUs (AMD EPYC).", "r²SCAN+rVV10 single point (76 atoms, 16 k-points, spin-polarised): 13 s on 16 vCPUs (AMD EPYC).", "r²SCAN+rVV10 relaxation, 2 runs (76 atoms): 10 s (60 k-points, 2 steps) and 32 s (16 k-points, 11 steps) on 16 vCPUs (AMD EPYC).", "r²SCAN+rVV10 single point with band energies, 2 runs (76 atoms, 16 k-points): 6 s (bands at 15 k-points) and 19 s (bands at 55 k-points) on 16 vCPUs (AMD EPYC).", "Together these used 23 vCPU-minutes."]}}